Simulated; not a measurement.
{"formula": "SrAg2ScF8", "space_group": "P-1", "property": "Bader charges", "method": {"name": "r²SCAN, with Bader's analysis of the density", "program": "our DFT code", "known_error": "In our tests on over 100 crystals, our DFT code's and VASP's mean charges of an element differed by 0.01 e in the median, and by about 0.3 e at most, in perchlorates, where our DFT code's match a calculation with all the electrons."}, "notes": ["Sites are numbered by element in the order of the structure's list, and are given only where an element's atoms differ by 0.05 e or more.", "A Bader charge is not an oxidation state: in a salt it's usually smaller, and in an alloy it also counts how the atoms share the space.", "Our own script averages the atoms' charges, and gives any maximum of the density on a bond between two like atoms of a non-metal or metalloid to those atoms.", "The remaining notes are on the crystal's structure and ground state.", "r²SCAN can choose the wrong magnetic order, or give one to a crystal that really has none."], "caution": "The crystal's structure or ground state is in some doubt; see the notes after the results.", "values": {"mean_charges_e": {"Ag": 1.07, "Sr": 1.73, "Sc": 2.26, "F": -0.77}, "charges_of_unlike_sites_e": {"F1": -0.79, "F2": -0.79, "F3": -0.74, "F4": -0.74}, "mean_basin_volumes_Å3": {"Ag": 16.9, "Sr": 16.5, "Sc": 8.3, "F": 13.8}}, "structure": {"cell": {"a": 4.282, "b": 5.443, "c": 7.325, "alpha": 91.36, "beta": 89.89, "gamma": 95.05}, "sites": [["Ag", "2i", 0.4892, 0.4977, 0.744], ["Sr", "1a", 0, 0, 0], ["Sc", "1b", 0, 0, 0.5], ["F", "2i", 0.0722, 0.7738, 0.2818], ["F", "2i", 0.0707, 0.7727, 0.7096], ["F", "2i", 0.4171, 0.2258, 0.5052], ["F", "2i", 0.4967, 0.2609, 0.0057]], "relaxed_in": "r²SCAN", "starting_structure": "a calculated one from the Alexandria database"}, "ground_state": {"method": "r²SCAN", "program": "our DFT code", "energy_above_hull_meV_per_atom": 63, "magnetic_order": "antiferromagnetic", "kind_of_order_is_decided_in_this_method": false}, "notes_on_the_results": {"notes": ["The remaining notes are on the crystal's structure and ground state.", "The magnetic order is undecided, since the lowest states are too close to rank with confidence.", "The gap depends on the order: in r²SCAN and on the same k-points, another state, with a net moment of 1.0 μB per formula unit, has a gap that is 0.11 eV narrower.", "Without a U, the gap in r²SCAN of a compound with moments on an open d shell can be several times too narrow."]}, "run_times": {"this_property": ["Our DFT code, r²SCAN single point with Bader charges (24 atoms, 120 k-points, spin-polarised): 30 s on 16 vCPUs (AMD EPYC)."]}}